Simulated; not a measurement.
{"series": "Exchange of hydroxide, oxide or water for C₂H₅NO₂, to give Hf(IV) with n × glycinate, at a net charge of +2", "what_changes": "the number of ligands, n", "about": "These values are gathered from the members' own records, and the series may have further members that aren't given here. A pair of members is compared in the methods that have both. The methods disagree on it if two put it in opposite orders, each by more than any stated margin, and it's otherwise too close to tell if one is within that margin. Signs are counted likewise. A percentage is null where the mean size is within the margin. Agreement between methods doesn't show that they're right.", "quantities": [{"quantity": "log₁₀ K of exchange, with 12 outer waters", "methods_and_checks": ["Single points in def2-TZVPD and SMD water, with any CCSD(T) in a local approximation (DLPNO) and near its basis limit, on B3LYP-D4's structures and vibrations of the lowest forms that a learned potential proposed, at 25 °C. Any CCSD(T) has ωB97M-V's outer waters. All methods share their arrangements, which scatter by about 6 kJ/mol a solute, so small differences between members may be chance. We found too few measured constants of this sort to check it. As a rough guide, this is the check of our binding constants. Against 553 binding constants that were measured, or follow from measured constants, ωB97M-V's values with 12 outer waters were 2.5 powers of ten off on average (50% of their mean size), with a mean error of +1.8."], "members": [{"member": "n = 1", "note": "[Hf(OH)₂(H₂O)₆]²⁺ + C₂H₅NO₂ ⇌ [Hf(C₂H₅NO₂)(OH)₂(H₂O)₃]²⁺ + 3 H₂O.", "ωB97M-V": 5.0, "PBE0-D3(BJ)": 7.4, "r²SCAN-D4": 5.0, "CCSD(T)": 6.8}, {"member": "n = 2", "note": "[Hf(C₂H₅NO₂)(OH)₂(H₂O)₃]²⁺ + C₂H₅NO₂ ⇌ [Hf(C₂H₄NO₂)(C₂H₅NO₂)(OH)(H₂O)₃]²⁺ + H₂O.", "ωB97M-V": 0.4, "PBE0-D3(BJ)": 0.5, "r²SCAN-D4": -0.7}], "agreement": {"margin": 0.5, "all methods": {"on_each_member's_sign": {"agree": 1, "disagree": 0, "too_close_to_tell": 1}, "on_each_pair's_order": {"agree": 1, "disagree": 0}}, "PBE0-D3(BJ) against ωB97M-V": {"on_each_member's_sign": {"agree": 1, "disagree": 0, "too_close_to_tell": 1}, "on_each_pair's_order": {"agree": 1, "disagree": 0}, "mean_difference": 1.25, "mean_absolute_difference_as_percent_of_the_mean_size": 46.3, "mean_absolute_difference_in_changes_between_members_as_percent_of_their_mean_size": 50.0}, "r²SCAN-D4 against ωB97M-V": {"on_each_member's_sign": {"agree": 1, "disagree": 0, "too_close_to_tell": 1}, "on_each_pair's_order": {"agree": 1, "disagree": 0}, "mean_difference": -0.55, "mean_absolute_difference_as_percent_of_the_mean_size": 20.4, "mean_absolute_difference_in_changes_between_members_as_percent_of_their_mean_size": 23.9}}}, {"quantity": "log₁₀ K of exchange, with no outer waters", "methods_and_checks": ["Single points in def2-TZVPD and SMD water, with any CCSD(T) in a local approximation (DLPNO) and near its basis limit, on B3LYP-D4's structures and vibrations of the lowest forms that a learned potential proposed, at 25 °C. Each species' form was chosen by ωB97M-V, allowing for outer waters, and so needn't be its lowest without them, or in another method. We found too few measured constants of this sort to check it. As a rough guide, this is the check of our binding constants. Against 553 binding constants that were measured, or follow from measured constants, ωB97M-V's values with no outer waters were 9.3 powers of ten off on average (185% of their mean size), with a mean error of +9.3."], "members": [{"member": "n = 1", "note": "[Hf(OH)₂(H₂O)₆]²⁺ + C₂H₅NO₂ ⇌ [Hf(C₂H₅NO₂)(OH)₂(H₂O)₃]²⁺ + 3 H₂O.", "ωB97M-V": 8.2, "PBE0-D3(BJ)": 9.2, "r²SCAN-D4": 7.5, "LC-ωPBE-D3(BJ)": 9.9, "CCSD(T)": 10.1}, {"member": "n = 2", "note": "[Hf(C₂H₅NO₂)(OH)₂(H₂O)₃]²⁺ + C₂H₅NO₂ ⇌ [Hf(C₂H₄NO₂)(C₂H₅NO₂)(OH)(H₂O)₃]²⁺ + H₂O.", "ωB97M-V": 3.7, "PBE0-D3(BJ)": 4.6, "r²SCAN-D4": 2.9, "LC-ωPBE-D3(BJ)": 4.3}], "agreement": {"margin": 0.5, "all methods": {"on_each_member's_sign": {"agree": 2, "disagree": 0}, "on_each_pair's_order": {"agree": 1, "disagree": 0}}, "PBE0-D3(BJ) against ωB97M-V": {"on_each_member's_sign": {"agree": 2, "disagree": 0}, "on_each_pair's_order": {"agree": 1, "disagree": 0}, "mean_difference": 0.95, "mean_absolute_difference_as_percent_of_the_mean_size": 16.0, "mean_absolute_difference_in_changes_between_members_as_percent_of_their_mean_size": 2.2}, "r²SCAN-D4 against ωB97M-V": {"on_each_member's_sign": {"agree": 2, "disagree": 0}, "on_each_pair's_order": {"agree": 1, "disagree": 0}, "mean_difference": -0.75, "mean_absolute_difference_as_percent_of_the_mean_size": 12.6, "mean_absolute_difference_in_changes_between_members_as_percent_of_their_mean_size": 2.2}, "LC-ωPBE-D3(BJ) against ωB97M-V": {"on_each_member's_sign": {"agree": 2, "disagree": 0}, "on_each_pair's_order": {"agree": 1, "disagree": 0}, "mean_difference": 1.15, "mean_absolute_difference_as_percent_of_the_mean_size": 19.3, "mean_absolute_difference_in_changes_between_members_as_percent_of_their_mean_size": 24.4}}}, {"quantity": "the product's shortest bond from the centre to that ligand, in Å", "methods_and_checks": ["B3LYP-D4 in C-PCM water, with no outer waters. Each species' form was chosen by ωB97M-V, allowing for outer waters, and so needn't be its lowest without them, or in another method."], "members": [{"member": "n = 1", "note": "In [Hf(C₂H₅NO₂)(OH)₂(H₂O)₃]²⁺.", "B3LYP-D4": 2.32}, {"member": "n = 2", "note": "In [Hf(C₂H₄NO₂)(C₂H₅NO₂)(OH)(H₂O)₃]²⁺.", "B3LYP-D4": 2.129}]}]}